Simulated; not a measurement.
{"molecule": "B(SiH3)", "what": "The cross section and rate for the ionisation of (silyl)boron by electrons, with its polarisability, in the gas", "formula": "H3BSi", "ligands": {"SiH3": "silyl"}, "about": "Each species is calculated as one molecule in vacuum, in its lowest form found. Molecules are chosen to fill series, and some have never been made.", "series": ["The ions of M(SiH3), in the gas", "The ions of BX, in the gas", "The ions of B(SiH3)ₙ, in the gas"], "method": {"structure": "The lowest form found of the neutral, a singlet, from starts that the learned potential OrbMol-v2 proposed. It was relaxed in ωB97X-D3(BJ), in PySCF.", "cross_section": "The binary-encounter-Bethe (BEB) model of Kim and Rudd (Phys. Rev. A 50, 3954), a formula with no fitted constant, on the binding and kinetic energies of Hartree–Fock orbitals from PySCF 2.15.1. Those are in def2-TZVP. The level with the largest share (99%) of the orbital that ωB97X-D3(BJ)'s ion lacks is moved to ωB97M-V's vertical ionisation energy, as is any that lies above that, and the others keep Hartree–Fock's energies, which are often too deep. The rates depend strongly on those levels, so they're rougher than the peak. It's the total over all the ions that a collision gives, but leaves out excitation followed by autoionisation. Orbitals of like energies are listed together. Atoms beyond Ne have that basis uncontracted, and SBKJC core potentials, after Huo and Kim (Chem. Phys. Lett. 319, 576). Ionisation from those cores is left out.", "on_G₀W₀'s_levels": "The same sum, on ωB97X-D3(BJ)'s orbitals in that basis, with their binding energies from PySCF's G₀W₀ (density-fitted, by analytic continuation), and with no level moved. Each estimates a band of the photoelectron spectrum, without spin–orbit coupling, though beyond about 20 eV a real band often breaks up into satellites. Levels that DFT puts deeper than 40 eV only keep DFT's energies, and are marked so. A level's make-up is Löwdin's, in the free atoms' orbitals.", "dipole_and_polarisability": "ωB97M-V without its VV10 term, in PySCF, with all electrons in x2c-TZVPPall and diffuse functions. The polarisability is the electronic part alone, from the dipole in small static fields."}, "checks_against_measurements": ["On 13 measured peak cross sections of main-group molecules (etchants, CO2 and halides of Si, Ga, Ge and Sn), BEB on Hartree–Fock's levels is off by a mean of 1.54 Å² (20.6%), and it misses the limits that were set beforehand (20% in values, 50% in their differences, and 85% of those with the right sign). Its mean signed error is -9.8%, and its largest is 3.71 Å². Its differences between related molecules are 38% off, and 10 of the 11 that are clearly not zero have the right sign. On those 13, BEB on G₀W₀'s levels is off by 22.7%, and misses the limits too. On 7 more (alcohols, oxides of nitrogen and C2H2), which are too few to judge, the two are off by 12.5% and 20.6%, or 16.1% and 19.5% with a rough value for SiMe4.", "The rates, and the cross sections away from the peak, aren't checked.", "On 240 measured photoelectron bands up to 20 eV, of 50 small closed-shell molecules with no metal (matched in order), G₀W₀ is off by a mean of 0.24 eV (1.6%) and at most 1.0 eV, which passes the limit of 3% that was set beforehand. On 58 measured first bands of closed shells, many with heavy atoms, G₀W₀ is off by a mean of 0.15 eV (1.3%) and at most 0.5 eV, which passes the limit of 3% that was set beforehand. Radicals' aren't checked.", "On 16 measured polarisabilities (of hydrides, halides, three metallocenes and OsO4), ωB97M-V is off by a mean of 0.31 Å³ (3.6%), which passes the limit of 6% that was set beforehand, as do its trends. It had no case like this one, so this counts as unchecked."], "doubts": ["Some of these results are doubtful; see the notes after them."], "vertical_ionisation_energy_eV": {"ωB97M-V": 8.45, "PBE0-D3(BJ)": 8.27, "r²SCAN-D4": 8.31, "B2GP-PLYP-D3(BJ)": 8.27, "CCSD(T)": 8.5}, "Hartree–Fock_orbitals_[binding_eV,kinetic_eV,electrons]": [[8.6, 19.8, 2, "moved to the ionisation energy"], [13.5, 14.3, 4], [14.9, 22.3, 2], [20.3, 10.0, 2], [209.2, 297.3, 2]], "BEB_cross_section_Å²": {"10 eV": 0.413, "12 eV": 0.919, "15 eV": 1.79, "20 eV": 3.55, "30 eV": 5.75, "50 eV": 6.99, "70 eV": 6.93, "100 eV": 6.38, "200 eV": 4.66, "500 eV": 2.56, "1000 eV": 1.51}, "its_peak": {"eV": 57, "Å²": 7.03}, "BEB_rate_coefficient_for_Maxwellian_electrons_m³_per_s": {"kT = 2 eV": {"value": 4.6e-16, "with_the_methods'_highest_and_lowest_ionisation_energies": [4.5e-16, 5.2e-16]}, "kT = 3 eV": {"value": 2.8e-15, "with_the_methods'_highest_and_lowest_ionisation_energies": [2.7e-15, 3e-15]}, "kT = 5 eV": {"value": 1.4e-14, "with_the_methods'_highest_and_lowest_ionisation_energies": [1.4e-14, 1.5e-14]}, "kT = 10 eV": {"value": 6.1e-14, "with_the_methods'_highest_and_lowest_ionisation_energies": [6e-14, 6.3e-14]}}, "on_G₀W₀'s_levels": {"G₀W₀_levels_[binding_eV,kinetic_eV,electrons,make-up]": [[8.6, 20.4, 2, "54% B 2p, 23% B 2s"], [13.1, 14.3, 4, "57% H 1s, 38% Si 3p"], [14.4, 23.2, 2, "52% B 2s, 30% Si 3p"], [18.7, 10.1, 2, "47% Si 3s, 32% H 1s"], [188.9, 296.6, 2, "100% B 1s", "DFT's"]], "BEB_cross_section_Å²": {"10 eV": 0.351, "12 eV": 0.835, "15 eV": 1.83, "20 eV": 3.7, "30 eV": 5.99, "50 eV": 7.24, "70 eV": 7.18, "100 eV": 6.59, "200 eV": 4.8, "500 eV": 2.64, "1000 eV": 1.56}, "its_peak": {"eV": 56, "Å²": 7.29}, "BEB_rate_coefficient_for_Maxwellian_electrons_m³_per_s": {"kT = 2 eV": 4.3e-16, "kT = 3 eV": 2.7e-15, "kT = 5 eV": 1.4e-14, "kT = 10 eV": 6.3e-14}, "agreement": "Its first level, at 8.59 eV, is 2% above ωB97M-V's vertical ionisation energy. Its peak is 4% above that on Hartree–Fock's levels, and its rate at kT = 3 eV is 3% below theirs."}, "in_ωB97M-V": {"dipole_moment_D": 1.49, "mean_polarisability_Å³": 8.1}, "atoms_in_ωB97X-D3(BJ)_Å": "B 0.000 0.000 0.000; Si -0.828 1.936 -0.077; H -0.869 2.536 1.283; H 0.002 2.793 -0.966; H -2.211 1.861 -0.621", "notes_on_the_results": {"doubts": ["B(SiH3) keeps 1 imaginary mode, of up to 205i cm⁻¹, which pushing the atoms that way didn't remove."]}, "run_times": ["ωB97X-D3(BJ) relaxations of a neutral species, with its vibrations, and its single points in four functionals and with spin–orbit coupling, and its ions at that structure, its Hartree–Fock orbitals and its dipole in small fields, in PySCF (5 atoms): 190 s on 4 vCPUs (AMD EPYC).", "a repeat of a neutral's Hartree–Fock orbitals, in PySCF (5 atoms): 7 s on 16 vCPUs (AMD EPYC).", "ωB97X-D3(BJ) single points of a neutral and its cation, with the neutral's Hartree–Fock orbitals and G0W0 levels, in PySCF (5 atoms): 21 s on 4 vCPUs (AMD EPYC)."]}